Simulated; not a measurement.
{"formula": "InTe", "space_group": "P-6m2", "property": "dielectric response", "method": {"name": "r²SCAN perturbation theory for the field, and r²SCAN+rVV10 finite displacements for the vibrations, at 0 K", "program": "dft", "known_error": "In our tests against measurements, in r²SCAN, electronic permittivities of main-group and closed-shell compounds were typically 4% too high (65 crystals), and static ones under 20 were 4% off (85, mostly measured at room temperature)."}, "notes": ["In our tests on crystals that have gaps under 1.5 eV and no Pb or Bi, the electronic permittivity was up to 40% off.", "The indices and the reflectance, at normal incidence, hold well below the gap and above the vibrations, and the polarisability is by Clausius and Mossotti's relation. A single permittivity is a mean over directions, and the single index and the reflectance follow from the mean electronic permittivity. The principal indices are listed lowest first, and the birefringence is their spread.", "Tensors have x along a and y in the plane of a and b, and a Born tensor is that of the atom at its site's listed position, with a row for each direction of the field. An element's sites are numbered in the structure's order.", "The listed frequencies are harmonic, at Γ and transverse, with each degenerate set given once. Stability away from Γ wasn't calculated.", "The static permittivity is for a cell that keeps its shape, so it leaves out any part from a piezoelectric strain.", "The values leave out spin–orbit coupling.", "The remaining notes are on the crystal's structure and ground state.", "Without spin–orbit coupling, a narrow gap in r²SCAN+rVV10 of a compound of Sb, Te, Hg or Tl can be too wide as well as too narrow."], "caution": "Some of these results are doubtful; see the notes after them.", "structure": {"cell": {"a": 4.312, "c": 17.774}, "sites": [["In", "2g", 0, 0, 0.0782], ["In", "2h", "1/3", "2/3", 0.4218], ["Te", "2g", 0, 0, 0.3443], ["Te", "2i", "2/3", "1/3", 0.1558]], "relaxed_in": "r²SCAN+rVV10", "starting_structure": "a guess, made by putting other elements into another crystal's structure, and relaxing or resizing it with learned potentials"}, "values": {"static_permittivity": 10.7, "electronic_permittivity": 8.55, "ionic_permittivity": 2.17, "refractive_index": 2.92, "principal_refractive_indices": [2.851, 2.961, 2.961], "birefringence": 0.11, "reflectance_below_the_gap": 0.24, "electronic_polarisability_Å3_per_formula_unit": 12.2, "static_permittivity_tensor": [[11.7, 0, 0], [0, 11.7, 0], [0, 0, 8.68]], "electronic_permittivity_tensor": [[8.76, 0, 0], [0, 8.76, 0], [0, 0, 8.13]], "born_charges_e": [{"site": "In1", "mean": 1.9, "tensor": [[2.3, 0, 0], [0, 2.3, 0], [0, 0, 1.08]]}, {"site": "In2", "mean": 1.92, "tensor": [[2.34, 0, 0], [0, 2.34, 0], [0, 0, 1.08]]}, {"site": "Te1", "mean": -1.88, "tensor": [[-2.3, 0, 0], [0, -2.3, 0], [0, 0, -1.05]]}, {"site": "Te2", "mean": -1.93, "tensor": [[-2.34, 0, 0], [0, -2.34, 0], [0, 0, -1.11]]}], "infrared_active_frequencies_cm-1": [17, 28, 144, 146, 156, 161], "permittivity_that_each_adds": [0.02, 0.0, 1.65, 0.31, 0.18, 0.0], "other_optical_frequencies_cm-1": [32, 34, 85, 91, 139, 141, 206, 206], "highest_polar_longitudinal_frequency_cm-1": 167}, "ground_state": {"method": "r²SCAN+rVV10", "program": "dft", "energy_above_hull_meV_per_atom": 0, "magnetic_order": "none"}, "notes_on_the_results": {"notes": ["The least direct gap is only 0.75 eV in r²SCAN+rVV10, whose gaps are usually too narrow, so the electronic permittivity and the figures that grow with it may be too large. In our tests r²SCAN's ε∞ was 7% above measurement in GaAs, but 29% in Cu₂O, whose band edge has d states.", "Of the 2.17 that the ions add to the mean permittivity, 1.65 comes from the vibration at 144 cm⁻¹ (kinetic energy 53% In and 47% Te), 0.31 from that at 146 cm⁻¹ (51% In and 49% Te) and 0.18 from that at 156 cm⁻¹ (53% In and 47% Te). The polar vibrations' mean frequency, weighted by what each adds and taken over inverse squares, is 145 cm⁻¹. That leaves out those under 144 cm⁻¹, which together add only 0.02.", "The lowest optical vibration's kinetic energy is 51% Te and 49% In, and the highest one's 86% In and 14% Te.", "The lowest frequency is too near zero to tell whether the crystal would distort, since for such a vibration a real one under 20 cm⁻¹ can't be told from an imaginary one."]}, "run_times": {"this_property": ["r²SCAN+rVV10 finite-difference Γ-point phonons with their ground state (8 atoms, 243 k-points): 58 s on 16 vCPUs (Intel Xeon).", "r²SCAN DFPT permittivity and Born charges with their ground state (8 atoms, 243 k-points, further k-points of its own for the field's response): 46 s on 16 vCPUs (AMD EPYC).", "Together these used 28 vCPU-minutes."]}}